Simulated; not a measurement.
{"formula": "CoNi3Rh3", "space_group": "P6_3/m", "property": "band gap", "method": {"name": "HSE06, without phonons or spin–orbit coupling", "program": "dft", "known_error": "In our tests HSE06 closed several narrow gaps, of up to 0.3 eV, and an optical one of 0.75 eV. A zero can also be false where the real crystal has a lower symmetry."}, "notes": ["The remaining notes are on the crystal's structure and ground state.", "r²SCAN puts the magnetic metals Cr, Fe and Co too low in energy beside many of their compounds, so one that has been made can seem unstable, most of all where that element is among its competing phases.", "r²SCAN can give a metal moments that are too large, or that the real one lacks, and can choose the wrong order."], "caution": "The crystal's structure or ground state is in some doubt; see the notes after the results.", "values": {"band_gap_eV": 0.0}, "structure": {"cell": {"a": 6.88, "c": 4.181}, "sites": [["Co", "2c", "1/3", "2/3", 0.25], ["Ni", "6h", 0.0441, 0.2272, 0.25], ["Rh", "6h", 0.4635, 0.373, 0.25]], "relaxed_in": "r²SCAN", "starting_structure": "a calculated one from the Alexandria database"}, "ground_state": {"method": "r²SCAN", "program": "dft", "energy_above_hull_meV_per_atom": 28, "band_gap_eV": 0.0, "magnetic_order": "ferromagnetic"}, "notes_on_the_results": {"notes": ["Neither spin has a gap at the Fermi level in HSE06.", "The remaining notes are on the crystal's structure and ground state.", "The ground state leaves out spin–orbit coupling, which is strong on Rh, and can change or remove the moments, and with them the order and any gap."]}, "run_times": {"this_property": ["HSE06 single point with band energies (14 atoms, 112 k-points, bands at 9 k-points, spin-polarised): 19 min on 16 vCPUs (Intel Xeon).", "HSE06 single point, with its SCF unconverged, 2 runs (14 atoms, 112 k-points, spin-polarised): 2.6 to 3.8 min each on 16 vCPUs (Intel Xeon).", "Together these used 6.7 vCPU-hours."]}}